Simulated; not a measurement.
{"formula": "RbPuSeS", "space_group": "R3m", "property": "electric field gradients and quadrupole couplings", "method": {"name": "r²SCAN+rVV10", "program": "dft", "known_error": "In our tests on 74 crystals, none a known magnet or with a U, 83 quadrupole couplings lay typically 10% from the measured ones, but small ones can be far off, and in four salts with nearly degenerate d orbitals Fe's Mössbauer splittings were mostly 1.6 to 3 times too large."}, "notes": ["The gradients are for atoms at rest. Vzz is the tensor's principal value of largest size. A coupling is the size of eQVzz/h, for the isotope's tabulated quadrupole moment Q (Stone, IAEA, INDC(NDS)-0833, 2021).", "Spin–orbit coupling is left out, which can move the gradients at and beside Pu. In our tests it moved some heavy elements' by next to nothing, and Bi's in Bi₂Se₃ by over half.", "The gradients are those of the magnetic state, whose order, uneven filling of the orbitals or slight distortion can give a site a gradient or an asymmetry that the structure's symmetry forbids. Where it makes a site's atoms differ, the largest is given. An NQR line leaves out the hyperfine field of that order, which would split it.", "The remaining notes are on the crystal's structure and ground state.", "A partly filled 5f shell has several states in r²SCAN, and a calculation can end in one that is up to 0.1 eV per atom above the lowest, with another gap and another ranking of the magnetic orders.", "r²SCAN puts the filled 5f levels of plutonium too high and the empty ones too low, so the real gap may be much wider than r²SCAN's.", "r²SCAN+rVV10 can choose the wrong magnetic order, or give one to a crystal that really has none."], "caution": "The crystal's structure or ground state is in some doubt; see the notes after the results.", "values": {"sites": {"Rb": {"Vzz_1e21_V_per_m2": -5.15, "asymmetry": 0.04, "Vzz_axis": "along c", "isotope": "87Rb", "quadrupole_coupling_size_MHz": 16.6, "highest_NQR_line_MHz": 8.32}, "Pu": {"Vzz_1e21_V_per_m2": null}, "Se": {"Vzz_1e21_V_per_m2": -1.99, "asymmetry": 0.76}, "S": {"Vzz_1e21_V_per_m2": -0.59, "asymmetry": 0.23, "isotope": "33S", "quadrupole_coupling_size_MHz": 0.988, "highest_NQR_line_MHz": 0.498}}}, "structure": {"cell": {"a": 4.215, "c": 23.563}, "sites": [["Rb", "3a", 0, 0, 0], ["Pu", "3a", 0, 0, 0.1639], ["Se", "3a", 0, 0, 0.5667], ["S", "3a", 0, 0, 0.769]], "relaxed_in": "r²SCAN+rVV10", "starting_structure": "a calculated one from the Alexandria database"}, "ground_state": {"method": "r²SCAN+rVV10", "program": "dft", "energy_above_hull_meV_per_atom": 31, "magnetic_order": "ferromagnetic", "kind_of_order_is_decided_in_this_method": false}, "notes_on_the_results": {"notes": ["In 10²¹ V/m², Vzz comes out as +14.6 (asymmetry 0.27) at Pu. That isn't given as a value, since the f shell may be partly filled, and this calculation can't be relied on for which of its orbitals are filled.", "The remaining notes are on the crystal's structure and ground state.", "The ground state's moments on plutonium are the spins alone, without the orbital moments that spin–orbit coupling brings. The real moments on plutonium, and their order, may be quite different, or they may vanish.", "The magnetic order is undecided, since the lowest states are too close to rank with confidence.", "A distortion to a lower symmetry strains the crystal by up to 0.6%, which is averaged out in the structure that is given."]}, "run_times": {"this_property": ["r²SCAN+rVV10 single point with electric field gradients (4 atoms, 324 k-points, spin-polarised): 3.6 min on 4 vCPUs (Intel Xeon)."]}}